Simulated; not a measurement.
{"formula": "CrCoRuAl", "space_group": "F-43m", "property": "Bader charges", "method": {"name": "r²SCAN, with Bader's analysis of the density", "program": "our DFT code", "known_error": "In our tests on over 100 crystals, our DFT code's and VASP's mean charges of an element differed by 0.01 e in the median, and by about 0.3 e at most, in perchlorates, where our DFT code's match a calculation with all the electrons."}, "notes": ["A Bader charge is not an oxidation state: in a salt it's usually smaller, and in an alloy it also counts how the atoms share the space.", "Our own script averages the atoms' charges, and gives any maximum of the density on a bond between two like atoms of a non-metal or metalloid to those atoms.", "The remaining notes are on the crystal's structure and ground state.", "r²SCAN puts the magnetic metals Cr, Fe and Co too low in energy beside many of their compounds, so one that has been made can seem unstable, most of all where that element is among its competing phases.", "r²SCAN can choose the wrong magnetic order, or give one to a crystal that really has none."], "caution": "The crystal's structure or ground state is in some doubt; see the notes after the results.", "values": {"mean_charges_e": {"Cr": 0.8, "Co": -0.82, "Ru": -1.91, "Al": 1.93}, "mean_basin_volumes_Å3": {"Cr": 9.9, "Co": 14.1, "Ru": 20.4, "Al": 5.4}}, "structure": {"cell": {"a": 5.839}, "sites": [["Cr", "4a", 0, 0, 0], ["Co", "4c", 0.25, 0.25, 0.25], ["Ru", "4d", 0.75, 0.75, 0.75], ["Al", "4b", 0.5, 0.5, 0.5]], "relaxed_in": "r²SCAN", "starting_structure": "a calculated one from the Open Quantum Materials Database"}, "ground_state": {"method": "r²SCAN", "program": "our DFT code", "energy_above_hull_meV_per_atom": 63, "magnetic_order": "antiferromagnetic"}, "notes_on_the_results": {"notes": ["The remaining notes are on the crystal's structure and ground state.", "In its magnetic order, a distortion shifts atoms by up to 0.02 Å, which is averaged out in the structure that is given.", "Calculated moments can open a gap as narrow as this crystal's in one that is really a metal, as r²SCAN's do in TaSe₂, though a real gap may also be wider."]}, "run_times": {"this_property": ["Our DFT code, r²SCAN single point with Bader charges (8 atoms, 392 k-points, spin-polarised): 67 s on 4 vCPUs (AMD EPYC)."]}}